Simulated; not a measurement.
{"material": "amorphous Ga₀.₈Si₀.₂O₁.₁₆N₀.₂₉ on monolayer MoTe₂", "family": "amorphous insulators on monolayer channels", "design": {"channel": "MoTe2", "host": "Ga", "guest": "Si", "share": 0.2, "nitrogen": 0.2}, "what": "one periodic stack of amorphous Ga₀.₈Si₀.₂O₁.₁₆N₀.₂₉ and monolayer MoTe₂, with two interfaces", "formula": "Ga56Mo12H8N22O83Si14Te24", "method": "A stack is periodic, with one perfect trigonal prismatic sheet of 12 formula units between the two faces of a film of the insulator. The film was melted and quenched alone by the learned potential PET-MAD, with every mass set to 25 u, and four hydrogens on each face, which extra anions balance (two H₂O in an oxide). Restraints kept it within 21 Å, the anions apart, and each hydrogen on an anion near its face. That potential, with D3's dispersion, laid the sheet on the film and set the stack's height. Then r²SCAN+rVV10 relaxed its atoms for up to about eight steps at Γ, and r²SCAN at one other k-point lined up the sheet and the film's middle by the potentials at their atoms. The insulator's edges are medians over 6 cells of the glass alone, which PET-MAD quenched and r²SCAN relaxed. They are from PBE0 with 1/ε∞ of exact exchange, in one snapshot of PET-MAD's zero-point and 300 K vibrations. The sheet is cut from the 2H crystal, as r²SCAN+rVV10 relaxes that. Its edges are the free sheet's in HSE06, each moved as spin–orbit coupling moves r²SCAN's. The code is our DFT code, but for the crystal, the spin–orbit shifts and the glass's ε∞, which are VASP's.", "check_against_measurements": {"summary": "This method failed its check, against 20 barriers for holes by photoemission on MoS₂ and WS₂ of one or more layers. A change of insulator was 1.31 eV off (root mean square), where 0.5 was allowed and predicting no change gives 1.28. The values were 1.0 eV off, and the worst, one each of TiO₂ and ZnO, 2.5 eV. Three changes of channel on silica were 0.95 eV off, against 0.57. Six conduction edges by internal photoemission were from 0.4 eV too low to 1.4 eV too high. These figures are from before hydrogen was tethered to the anions in the melt. The channel's gap, which the barrier for electrons subtracts, is unchecked, as are the density, the permittivity and the bonds.", "properties": {}}, "caveats": ["The barriers rest on the dipoles of the film's faces, which the potential and the assumed amount of hydrogen set, and the standard errors leave that out. The potential feels no long-range field, and nothing keeps a film unpolarised. So a stack's barriers are for the film's middle, between faces whose own can differ by 2 eV. An insulator that is grown on a sheet may meet it quite differently, and its screening of the sheet's gap isn't included.", "A stack has a gap if r²SCAN gives it over 0.3 eV at its one k-point. The others are averaged in, and the mean is unsound if they are the majority.", "By our own rule, a cell is partly crystallised if its cations' strongest Bragg peak is over half a perfect crystal's. Glassy ones have 0.15 to 0.4 of it, and some lie between.", "The hybrid's gaps of these glasses can miss those of real films by about 2 eV either way. Silica's is 9.9 eV against a measured 8.9 (Afanas'ev and Stesmans, 2000).", "The quick quench leaves defects in some films, such as molecules of water, or silicon with under four anions."], "this_stack": {"electron_barrier_ev": 0.013, "hole_barrier_ev": 2.966, "r2scan_gap_at_one_k_point_ev": 1.27}, "mean_of_all_stacks": {"electron_barrier_ev": -0.237, "hole_barrier_ev": 3.215, "percent_with_a_gap": 93.75}, "partly_crystallised": false, "strongest_bragg_peak_of_the_cations": 0.161, "closest_pair_across_without_hydrogen": {"atoms": "Te–Ga", "angstrom": 2.73}, "hydrogens_on_no_anion": 0, "oxygens_with_two_or_more_hydrogens": 0, "silicons_with_under_four_anions": 0, "quench_ps": 15.6, "structure_from_learned_potential": {"lattice_angstrom": [[12.271, 0.0, 0.0], [-6.135, 10.627, 0.0], [0.0, 0.0, 26.651]], "sites_fractional": [["Mo", 0.148, 0.6286, 0.0619], ["Te", 0.8123, 0.2947, 0.9961], ["Te", 0.8137, 0.2961, 0.1305], ["Mo", 0.3168, 0.9625, 0.0649], ["Te", 0.9802, 0.6298, 0.9951], ["Te", 0.9814, 0.6285, 0.1288], ["Mo", 0.1471, 0.1293, 0.0651], ["Te", 0.8145, 0.7954, 0.9958], ["Te", 0.811, 0.7946, 0.1298], ["Mo", 0.3137, 0.4597, 0.0626], ["Te", 0.9818, 0.1283, 0.9963], ["Te", 0.9795, 0.129, 0.1316], ["Mo", 0.4817, 0.7946, 0.0631], ["Te", 0.147, 0.4602, 0.9951], ["Te", 0.1464, 0.4605, 0.1289], ["Mo", 0.4808, 0.2953, 0.064], ["Te", 0.1508, 0.9631, 0.9987], ["Te", 0.1475, 0.9616, 0.1319], ["Mo", 0.6469, 0.6266, 0.0624], ["Te", 0.3127, 0.2919, 0.9966], ["Te", 0.3146, 0.2961, 0.1321], ["Mo", 0.8143, 0.9629, 0.0634], ["Te", 0.4805, 0.627, 0.9952], ["Te", 0.4803, 0.626, 0.1296], ["Mo", 0.6466, 0.1283, 0.064], ["Te", 0.3165, 0.7973, 0.9959], ["Te", 0.3144, 0.7924, 0.131], ["Mo", 0.8128, 0.4624, 0.0625], ["Te", 0.4807, 0.1283, 0.9967], ["Te", 0.482, 0.1301, 0.1321], ["Mo", 0.9804, 0.7954, 0.0635], ["Te", 0.645, 0.4599, 0.9949], ["Te", 0.6478, 0.4623, 0.131], ["Mo", 0.9795, 0.294, 0.0629], ["Te", 0.6478, 0.9622, 0.9961], ["Te", 0.6472, 0.9609, 0.1313], ["Ga", 0.5546, 0.3149, 0.7529], ["O", 0.4171, 0.3816, 0.5354], ["O", 0.5464, 0.9726, 0.3741], ["O", 0.1745, 0.5769, 0.5911], ["Ga", 0.3569, 0.1538, 0.8349], ["Ga", 0.4234, 0.8217, 0.6776], ["Ga", 0.4078, 0.9015, 0.4234], ["Ga", 0.5704, 0.7145, 0.7811], ["Ga", 0.9734, 0.9902, 0.3927], ["O", 0.1483, 0.6212, 0.3023], ["Ga", 0.4567, 0.5768, 0.3684], ["O", 0.1408, 0.2116, 0.5744], ["Ga", 0.6222, 0.0844, 0.323], ["O", 0.1524, 0.9825, 0.7124], ["O", 0.7706, 0.2479, 0.6794], ["Ga", 0.8143, 0.971, 0.3154], ["O", 0.6418, 0.4735, 0.8684], ["Si", 0.0076, 0.3816, 0.3564], ["N", 0.6452, 0.4348, 0.696], ["O", 0.066, 0.7302, 0.7809], ["Ga", 0.1012, 0.8022, 0.4063], ["O", 0.7424, 0.0611, 0.2979], ["Ga", 0.6123, 0.5056, 0.2868], ["N", 0.0371, 0.9668, 0.6309], ["O", 0.7959, 0.6316, 0.7911], ["O", 0.8643, 0.7957, 0.3276], ["Ga", 0.6035, 0.7025, 0.6572], ["O", 0.4291, 0.304, 0.637], ["N", 0.9, 0.5056, 0.6303], ["Ga", 0.0084, 0.5253, 0.7861], ["O", 0.6885, 0.3366, 0.7929], ["N", 0.8118, 0.1182, 0.7584], ["N", 0.4729, 0.1582, 0.7253], ["Si", 0.7515, 0.9433, 0.5931], ["N", 0.1057, 0.9581, 0.3966], ["Ga", 0.1588, 0.1649, 0.4701], ["Ga", 0.1536, 0.9085, 0.6468], ["N", 0.171, 0.0428, 0.5128], ["O", 0.6842, 0.8313, 0.5512], ["O", 0.2507, 0.7832, 0.3938], ["Si", 0.2897, 0.5937, 0.7373], ["Ga", 0.7564, 0.3992, 0.3607], ["Si", 0.9048, 0.1931, 0.4391], ["Ga", 0.6185, 0.1829, 0.8339], ["O", 0.957, 0.3102, 0.4774], ["O", 0.5631, 0.5538, 0.6265], ["N", 0.0339, 0.7193, 0.4663], ["O", 0.4095, 0.6137, 0.5369], ["N", 0.1345, 0.473, 0.3935], ["O", 0.927, 0.4916, 0.5249], ["Si", 0.088, 0.0571, 0.6881], ["O", 0.4044, 0.3963, 0.8881], ["Ga", 0.6793, 0.2513, 0.4671], ["O", 0.6982, 0.6463, 0.2424], ["Ga", 0.5844, 0.4054, 0.5235], ["Ga", 0.8211, 0.5411, 0.5756], ["O", 0.9661, 0.3282, 0.5727], ["O", 0.6826, 0.0212, 0.6017], ["O", 0.6611, 0.7279, 0.4715], ["O", 0.7539, 0.8574, 0.6421], ["Ga", 0.661, 0.7736, 0.2289], ["O", 0.7479, 0.2569, 0.5276], ["N", 0.3609, 0.8932, 0.7229], ["O", 0.9206, 0.5024, 0.8442], ["O", 0.9218, 0.2456, 0.3822], ["O", 0.4527, 0.3335, 0.801], ["Ga", 0.3091, 0.3124, 0.5935], ["O", 0.9716, 0.9259, 0.7995], ["O", 0.9748, 0.4784, 0.2381], ["Ga", 0.9095, 0.2569, 0.7169], ["O", 0.2913, 0.4361, 0.6257], ["Ga", 0.8685, 0.769, 0.2601], ["Ga", 0.4156, 0.1486, 0.6627], ["Ga", 0.726, 0.6018, 0.7274], ["O", 0.3233, 0.0125, 0.8003], ["N", 0.785, 0.9171, 0.3935], ["O", 0.1226, 0.8161, 0.5731], ["O", 0.9105, 0.5054, 0.7279], ["Si", 0.5713, 0.4313, 0.6386], ["Ga", 0.228, 0.6372, 0.3645], ["Si", 0.0468, 0.0399, 0.8433], ["O", 0.6195, 0.686, 0.3707], ["Ga", 0.1903, 0.7319, 0.6047], ["Ga", 0.3403, 0.6016, 0.6076], ["Si", 0.8972, 0.347, 0.524], ["O", 0.4051, 0.0085, 0.5176], ["Si", 0.2171, 0.3997, 0.414], ["O", 0.5274, 0.579, 0.8201], ["Ga", 0.8851, 0.8176, 0.6432], ["N", 0.5141, 0.8562, 0.4588], ["O", 0.9309, 0.8719, 0.5239], ["Ga", 0.1146, 0.2278, 0.3132], ["N", 0.6881, 0.8854, 0.7823], ["O", 0.7826, 0.4038, 0.4312], ["O", 0.288, 0.6363, 0.6787], ["O", 0.9849, 0.3559, 0.7768], ["Ga", 0.772, 0.4922, 0.83], ["O", 0.994, 0.9667, 0.8966], ["O", 0.4682, 0.5174, 0.3035], ["O", 0.9189, 0.4395, 0.3383], ["O", 0.9824, 0.6778, 0.3601], ["O", 0.4956, 0.1846, 0.8714], ["Ga", 0.4035, 0.6132, 0.2723], ["N", 0.98, 0.7129, 0.2466], ["O", 0.3642, 0.8422, 0.6102], ["O", 0.9852, 0.1171, 0.4455], ["O", 0.8999, 0.0523, 0.5801], ["Ga", 0.2738, 0.0859, 0.3851], ["N", 0.3715, 0.5054, 0.4257], ["O", 0.1797, 0.2327, 0.2529], ["O", 0.4901, 0.7407, 0.6337], ["Si", 0.7172, 0.7598, 0.4139], ["Ga", 0.8819, 0.5683, 0.4708], ["O", 0.817, 0.8948, 0.2517], ["O", 0.8174, 0.7069, 0.4153], ["O", 0.1878, 0.286, 0.3751], ["O", 0.3738, 0.6532, 0.3371], ["O", 0.532, 0.1238, 0.6225], ["O", 0.7496, 0.122, 0.4456], ["Ga", 0.5392, 0.7638, 0.5059], ["Ga", 0.0051, 0.216, 0.6043], ["O", 0.1963, 0.1266, 0.8444], ["N", 0.1321, 0.7518, 0.6693], ["O", 0.9637, 0.0446, 0.7132], ["O", 0.555, 0.3528, 0.2588], ["Ga", 0.1987, 0.7786, 0.7384], ["O", 0.6338, 0.2395, 0.3429], ["Si", 0.5126, 0.453, 0.8438], ["N", 0.7855, 0.2266, 0.8652], ["Ga", 0.4927, 0.2202, 0.2996], ["O", 0.368, 0.0279, 0.4234], ["Ga", 0.8951, 0.214, 0.8167], ["O", 0.5147, 0.7589, 0.2416], ["O", 0.5391, 0.2624, 0.4853], ["Ga", 0.3651, 0.4731, 0.4939], ["O", 0.6141, 0.6579, 0.7212], ["O", 0.1902, 0.2046, 0.6767], ["N", 0.883, 0.7298, 0.7016], ["Ga", 0.6478, 0.096, 0.6529], ["Ga", 0.4059, 0.9968, 0.5828], ["Si", 0.6547, 0.998, 0.7598], ["O", 0.0553, 0.3479, 0.3032], ["N", 0.7438, 0.5331, 0.3332], ["O", 0.2972, 0.0407, 0.6191], ["O", 0.2689, 0.5147, 0.2334], ["O", 0.6445, 0.4058, 0.5924], ["N", 0.7446, 0.5586, 0.5125], ["Ga", 0.3564, 0.1066, 0.4841], ["Ga", 0.9528, 0.7796, 0.7705], ["O", 0.9847, 0.0704, 0.3305], ["O", 0.3096, 0.2012, 0.4393], ["O", 0.6029, 0.9658, 0.6993], ["O", 0.3393, 0.1479, 0.3254], ["N", 0.0309, 0.3203, 0.6638], ["O", 0.2641, 0.4515, 0.7395], ["O", 0.1786, 0.613, 0.7638], ["Ga", 0.0508, 0.0228, 0.5638], ["O", 0.8186, 0.6912, 0.5955], ["Ga", 0.7729, 0.7304, 0.5286], ["N", 0.5627, 0.0433, 0.7906], ["Ga", 0.0252, 0.4545, 0.6228], ["O", 0.9706, 0.1153, 0.8298], ["Ga", 0.1241, 0.4869, 0.2591], ["O", 0.5103, 0.0817, 0.2729], ["Ga", 0.6559, 0.9555, 0.4189], ["Ga", 0.7815, 0.401, 0.6824], ["Si", 0.4274, 0.0217, 0.7604], ["Ga", 0.9658, 0.6393, 0.6805], ["O", 0.4239, 0.7013, 0.7578], ["Ga", 0.196, 0.3558, 0.6853], ["Si", 0.8461, 0.6748, 0.3585], ["Ga", 0.8629, 0.9877, 0.7695], ["Ga", 0.9865, 0.6004, 0.2955], ["Ga", 0.0748, 0.8517, 0.5102], ["O", 0.1934, 0.3384, 0.4739], ["H", 0.9824, 0.531, 0.2095], ["H", 0.2446, 0.3181, 0.246], ["H", 0.0695, 0.788, 0.2465], ["H", 0.4327, 0.0033, 0.2691], ["H", 0.8303, 0.3205, 0.8745], ["H", 0.3216, 0.3748, 0.8768], ["H", 0.7746, 0.1764, 0.897], ["H", 0.0572, 0.9633, 0.9169]]}, "structure_after_r2scan": {"lattice_angstrom": [[12.271, 0.0, 0.0], [-6.135, 10.627, 0.0], [0.0, 0.0, 26.651]], "sites_fractional": [["Mo", 0.0933, 0.6025, 0.0642], ["Te", 0.7585, 0.2685, 0.9971], ["Te", 0.7597, 0.2699, 0.1312], ["Mo", 0.2642, 0.9355, 0.0667], ["Te", 0.9275, 0.6043, 0.9963], ["Te", 0.9249, 0.599, 0.1312], ["Mo", 0.0916, 0.1021, 0.0652], ["Te", 0.7625, 0.7707, 0.9972], ["Te", 0.7528, 0.7704, 0.1271], ["Mo", 0.2612, 0.4347, 0.0625], ["Te", 0.9288, 0.1049, 0.9956], ["Te", 0.9262, 0.1043, 0.1327], ["Mo", 0.4288, 0.7672, 0.0638], ["Te", 0.0927, 0.4361, 0.9962], ["Te", 0.095, 0.4336, 0.1299], ["Mo", 0.4266, 0.2669, 0.0637], ["Te", 0.0975, 0.9343, 0.0011], ["Te", 0.0948, 0.9364, 0.1335], ["Mo", 0.5896, 0.5974, 0.0619], ["Te", 0.2581, 0.2644, 0.9963], ["Te", 0.2613, 0.2699, 0.1315], ["Mo", 0.7613, 0.9427, 0.063], ["Te", 0.4265, 0.6015, 0.9943], ["Te", 0.4261, 0.5975, 0.1299], ["Mo", 0.5911, 0.1019, 0.0641], ["Te", 0.2615, 0.7696, 0.9975], ["Te", 0.2628, 0.7659, 0.1328], ["Mo", 0.7593, 0.4369, 0.0632], ["Te", 0.4245, 0.0993, 0.9965], ["Te", 0.4291, 0.1046, 0.1333], ["Mo", 0.9282, 0.7677, 0.0659], ["Te", 0.5914, 0.4318, 0.9948], ["Te", 0.5925, 0.4348, 0.1311], ["Mo", 0.9265, 0.268, 0.0638], ["Te", 0.5927, 0.9368, 0.9957], ["Te", 0.5933, 0.9374, 0.1313], ["Ga", 0.5662, 0.3215, 0.753], ["O", 0.4296, 0.3879, 0.5348], ["O", 0.5567, 0.9781, 0.375], ["O", 0.1864, 0.5835, 0.5916], ["Ga", 0.3668, 0.1592, 0.8351], ["Ga", 0.4339, 0.8283, 0.6767], ["Ga", 0.4175, 0.9062, 0.4228], ["Ga", 0.5818, 0.7208, 0.781], ["Ga", 0.9801, 0.9941, 0.3938], ["O", 0.1576, 0.6226, 0.302], ["Ga", 0.466, 0.5803, 0.3665], ["O", 0.1521, 0.2184, 0.5742], ["Ga", 0.6334, 0.0879, 0.3233], ["O", 0.16, 0.9865, 0.7121], ["O", 0.7825, 0.254, 0.6788], ["Ga", 0.8225, 0.9684, 0.3141], ["O", 0.6553, 0.4793, 0.8685], ["Si", 0.018, 0.3863, 0.3562], ["N", 0.6564, 0.4408, 0.6954], ["O", 0.0757, 0.7361, 0.7796], ["Ga", 0.1119, 0.8071, 0.4058], ["O", 0.7512, 0.0602, 0.2991], ["Ga", 0.624, 0.5092, 0.2867], ["N", 0.0474, 0.973, 0.6307], ["O", 0.8073, 0.6376, 0.79], ["O", 0.8729, 0.7996, 0.3283], ["Ga", 0.6148, 0.7091, 0.6563], ["O", 0.44, 0.3101, 0.6361], ["N", 0.9104, 0.5116, 0.6301], ["Ga", 0.0193, 0.5305, 0.7852], ["O", 0.7009, 0.3434, 0.7923], ["N", 0.8216, 0.1251, 0.758], ["N", 0.4844, 0.1649, 0.7251], ["Si", 0.7621, 0.9502, 0.5927], ["N", 0.1139, 0.9629, 0.3972], ["Ga", 0.169, 0.1716, 0.4702], ["Ga", 0.1636, 0.9143, 0.6461], ["N", 0.1811, 0.0494, 0.5128], ["O", 0.6953, 0.8381, 0.5508], ["O", 0.2602, 0.7872, 0.3932], ["Si", 0.301, 0.5996, 0.7375], ["Ga", 0.7672, 0.4033, 0.3615], ["Si", 0.9146, 0.2, 0.4394], ["Ga", 0.6304, 0.1898, 0.8338], ["O", 0.9675, 0.3186, 0.4769], ["O", 0.575, 0.5603, 0.6259], ["N", 0.0452, 0.7254, 0.4662], ["O", 0.4201, 0.6183, 0.5369], ["N", 0.1465, 0.4781, 0.3926], ["O", 0.9394, 0.5005, 0.5252], ["Si", 0.0978, 0.063, 0.6877], ["O", 0.4196, 0.4045, 0.8892], ["Ga", 0.6915, 0.2546, 0.4673], ["O", 0.715, 0.6462, 0.2428], ["Ga", 0.5964, 0.4103, 0.5228], ["Ga", 0.8319, 0.5465, 0.5754], ["O", 0.9794, 0.3369, 0.5722], ["O", 0.6923, 0.0273, 0.6013], ["O", 0.6669, 0.7274, 0.472], ["O", 0.7648, 0.8645, 0.6416], ["Ga", 0.6765, 0.7697, 0.2234], ["O", 0.7605, 0.2661, 0.5284], ["N", 0.3717, 0.8995, 0.7224], ["O", 0.9327, 0.5091, 0.8433], ["O", 0.9313, 0.2507, 0.3825], ["O", 0.4656, 0.3414, 0.8013], ["Ga", 0.3207, 0.319, 0.5924], ["O", 0.9819, 0.9323, 0.7983], ["O", 0.9787, 0.4803, 0.2405], ["Ga", 0.9214, 0.2631, 0.7165], ["O", 0.3035, 0.4421, 0.6255], ["Ga", 0.8831, 0.775, 0.2606], ["Ga", 0.4259, 0.1556, 0.6628], ["Ga", 0.7358, 0.6081, 0.7268], ["O", 0.3341, 0.0184, 0.7999], ["N", 0.7927, 0.9191, 0.3953], ["O", 0.1333, 0.8226, 0.5727], ["O", 0.9223, 0.5113, 0.7271], ["Si", 0.5823, 0.4372, 0.6381], ["Ga", 0.2403, 0.642, 0.363], ["Si", 0.0563, 0.0466, 0.8422], ["O", 0.6287, 0.689, 0.3709], ["Ga", 0.201, 0.7382, 0.604], ["Ga", 0.3512, 0.6068, 0.6074], ["Si", 0.9097, 0.3562, 0.524], ["O", 0.4154, 0.0152, 0.5178], ["Si", 0.2274, 0.4046, 0.4139], ["O", 0.5428, 0.5865, 0.8201], ["Ga", 0.8955, 0.8238, 0.6427], ["N", 0.5236, 0.8619, 0.4594], ["O", 0.9405, 0.8771, 0.5237], ["Ga", 0.1208, 0.2296, 0.3146], ["N", 0.6986, 0.8918, 0.7816], ["O", 0.7931, 0.4092, 0.4321], ["O", 0.3011, 0.6433, 0.6789], ["O", 0.996, 0.3621, 0.776], ["Ga", 0.7845, 0.4996, 0.8295], ["O", 0.9973, 0.9759, 0.8952], ["O", 0.4779, 0.5197, 0.3022], ["O", 0.9294, 0.4447, 0.3394], ["O", 0.9914, 0.682, 0.3608], ["O", 0.5064, 0.1905, 0.8707], ["Ga", 0.4138, 0.616, 0.2695], ["N", 0.9973, 0.723, 0.2483], ["O", 0.3747, 0.8494, 0.61], ["O", 0.9936, 0.1233, 0.4465], ["O", 0.9105, 0.0595, 0.5799], ["Ga", 0.2818, 0.0908, 0.3853], ["N", 0.3823, 0.5103, 0.4247], ["O", 0.1879, 0.2313, 0.2554], ["O", 0.501, 0.7465, 0.6328], ["Si", 0.7249, 0.7622, 0.4146], ["Ga", 0.8921, 0.5745, 0.4705], ["O", 0.8276, 0.8953, 0.2508], ["O", 0.8262, 0.7104, 0.416], ["O", 0.1935, 0.2864, 0.3768], ["O", 0.386, 0.6589, 0.3351], ["O", 0.5426, 0.1307, 0.6229], ["O", 0.7588, 0.1293, 0.446], ["Ga", 0.5491, 0.7689, 0.5061], ["Ga", 0.0166, 0.2237, 0.6036], ["O", 0.2062, 0.1306, 0.8438], ["N", 0.1432, 0.7579, 0.6687], ["O", 0.974, 0.0538, 0.7122], ["O", 0.5654, 0.3547, 0.2602], ["Ga", 0.2096, 0.7844, 0.7379], ["O", 0.6448, 0.2424, 0.3444], ["Si", 0.5261, 0.4599, 0.8443], ["N", 0.7972, 0.2337, 0.8651], ["Ga", 0.5039, 0.2232, 0.3011], ["O", 0.3749, 0.0308, 0.4235], ["Ga", 0.9054, 0.2208, 0.8163], ["O", 0.5318, 0.757, 0.2386], ["O", 0.5511, 0.2664, 0.4852], ["Ga", 0.3774, 0.4794, 0.493], ["O", 0.6247, 0.6652, 0.7205], ["O", 0.2017, 0.2104, 0.6767], ["N", 0.8931, 0.7359, 0.7009], ["Ga", 0.6588, 0.1026, 0.6526], ["Ga", 0.417, 0.0044, 0.583], ["Si", 0.665, 0.0043, 0.7593], ["O", 0.0634, 0.35, 0.3031], ["N", 0.7529, 0.5361, 0.3344], ["O", 0.3077, 0.0471, 0.6192], ["O", 0.276, 0.5224, 0.2317], ["O", 0.6554, 0.4113, 0.592], ["N", 0.7552, 0.5637, 0.5125], ["Ga", 0.3683, 0.1133, 0.4836], ["Ga", 0.9635, 0.7868, 0.7694], ["O", 0.9906, 0.0726, 0.3317], ["O", 0.3198, 0.2065, 0.4397], ["O", 0.6128, 0.9718, 0.6988], ["O", 0.3504, 0.1579, 0.3266], ["N", 0.0428, 0.3273, 0.6633], ["O", 0.2748, 0.4571, 0.7391], ["O", 0.1889, 0.6187, 0.7629], ["Ga", 0.0605, 0.029, 0.5635], ["O", 0.8298, 0.6972, 0.5951], ["Ga", 0.7829, 0.735, 0.5284], ["N", 0.5735, 0.0502, 0.7902], ["Ga", 0.0359, 0.461, 0.6228], ["O", 0.9831, 0.1237, 0.8271], ["Ga", 0.1302, 0.4878, 0.2577], ["O", 0.5193, 0.0844, 0.2744], ["Ga", 0.6661, 0.9606, 0.4194], ["Ga", 0.7926, 0.4066, 0.6821], ["Si", 0.438, 0.028, 0.76], ["Ga", 0.9765, 0.6457, 0.6801], ["O", 0.4334, 0.7056, 0.7596], ["Ga", 0.2073, 0.3616, 0.6848], ["Si", 0.8548, 0.6782, 0.3591], ["Ga", 0.8737, 0.9955, 0.7689], ["Ga", 0.9985, 0.606, 0.2954], ["Ga", 0.085, 0.8583, 0.51], ["O", 0.2051, 0.3446, 0.4743], ["H", 0.9767, 0.5203, 0.2093], ["H", 0.2759, 0.2943, 0.2543], ["H", 0.0871, 0.7974, 0.2481], ["H", 0.4434, 0.0055, 0.2686], ["H", 0.8421, 0.3279, 0.8743], ["H", 0.3388, 0.3939, 0.8805], ["H", 0.7871, 0.1848, 0.8973], ["H", 0.0498, 0.9533, 0.9145]]}, "definitions": "The barrier for holes is the channel's valence edge less the insulator's, and that for electrons is the insulator's conduction edge less the channel's. By our own rule, the glass's valence edge passes over one filled level for every 20 anions, which in oxides usually puts it 0.2 to 0.7 eV under the highest, and with nitrogen can put it further. Its conduction edge passes over up to as many empty levels that are spread over fewer than ten atoms.", "run_times": ["r²SCAN and HSE06 on the channel in our DFT code, 2 runs (3 to 12 atoms): 17 to 235 s each on 16 vCPUs (AMD EPYC, Intel Xeon).", "melt, quench and vibrations of the glass with PET-MAD, 6 runs (125 atoms): 1,916 to 2,799 s each on 4 vCPUs (AMD EPYC).", "r²SCAN relaxation of the glass in our DFT code, 6 runs (125 atoms): 270 to 774 s each on 16 vCPUs (AMD EPYC, Intel Xeon).", "levels of the glass in our DFT code, once with HSE06 and twice with dielectric-dependent PBE0, 6 runs (125 atoms): 382 to 780 s each on 16 vCPUs (AMD EPYC).", "melt and quench of the film with PET-MAD, 16 runs (183 atoms): 1,636 to 3,829 s each on 4 vCPUs (AMD EPYC, Intel Xeon).", "relaxation of the sheet on the film with PET-MAD and D3, 16 runs (219 atoms): 461 to 968 s each on 4 vCPUs (AMD EPYC, Intel Xeon).", "r²SCAN+rVV10 relaxation of the stack in our DFT code, 16 runs (219 atoms): 124 to 299 s each on 16 vCPUs (AMD EPYC, Intel Xeon)."]}